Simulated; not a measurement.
{"formula": "AgAu6Zn6", "space_group": "P6/mmm", "property": "Mössbauer parameters", "of": {"nucleus": "197Au"}, "method": {"name": "r²SCAN", "program": "dft", "known_error": "Those of linear gold(I) were 11 to 38% too small, and those of square-planar gold(III) up to 1.9 mm/s off, most of all where the measured one is near zero."}, "notes": ["Spin–orbit coupling is left out, which can move the gradients at and beside Au. In our tests it moved some heavy elements' by next to nothing, and Bi's in Bi₂Se₃ by over half.", "The line was fitted to shifts from −1.47 to +2.45 mm/s, so one outside that range may be further off."], "caution": "Some of these results are doubtful; see the notes after them.", "structure": {"cell": {"a": 5.234, "c": 8.884}, "sites": [["Ag", "1a", 0, 0, 0], ["Au", "2c", "1/3", "2/3", 0], ["Au", "2d", "1/3", "2/3", 0.5], ["Au", "2e", 0, 0, 0.337], ["Zn", "6i", 0.5, 0, 0.2475]], "relaxed_in": "r²SCAN", "starting_structure": "a calculated one from the Alexandria database"}, "values": {"sites": {"Au1": {"isomer_shift_mm_per_s": null, "quadrupole_splitting_mm_per_s": -1.29, "Vzz_1e21_V_per_m2": -12.1, "asymmetry": 0, "Vzz_axis": "along c"}, "Au2": {"isomer_shift_mm_per_s": null, "quadrupole_splitting_mm_per_s": -0.75, "Vzz_1e21_V_per_m2": -7.11, "asymmetry": 0, "Vzz_axis": "along c"}, "Au3": {"isomer_shift_mm_per_s": null, "quadrupole_splitting_mm_per_s": 0.2}}}, "ground_state": {"method": "r²SCAN", "program": "dft", "energy_above_hull_meV_per_atom": 62, "magnetic_order": "none"}, "notes_on_the_results": {"notes": ["The parameters are for atoms at rest. Velocities are for the γ ray of 77.3 keV. The splitting has the sign of eQVzz, for the ground level's tabulated quadrupole moment Q of +547 mb (Stone, IAEA, INDC(NDS)-0833, 2021). A site's number counts its element's sites in the structure's order.", "At Au1 the isomer shift comes out as +2.35 mm/s.", "At Au2 the isomer shift comes out as +0.94 mm/s.", "At Au2, a coarser mesh of k-points changes the quadrupole splitting by 0.10 mm/s.", "At Au3 the isomer shift comes out as +2.46 mm/s.", "At Au3, a coarser mesh of k-points changes the quadrupole splitting by 0.08 mm/s.", "So its gradient, in 10²¹ V/m², isn't given as a value: Vzz = +1.90 along c (along its bonds to Ag and Au) and η = 0.", "By Löwdin's projections in the DFT code, Au1's d orbitals hold 9.79 electrons, and dxy + dx²−y² − (dxz + dyz)/2 − dz² is +0.04, with z along the axis of Vzz; Au2's d orbitals hold 9.80 electrons, and dxy + dx²−y² − (dxz + dyz)/2 − dz² is +0.04, with z along the axis of Vzz; Au3's d orbitals hold 9.80 electrons, and dxy + dx²−y² − (dxz + dyz)/2 − dz² is −0.01, with z along the axis of Vzz. These counts move charge from anions to cations, so they compare only between sites with like neighbours, and to about 0.03 electron. A positive imbalance makes Vzz more positive, but uneven p orbitals, which aren't counted, often outweigh it.", "The isomer shift is against a source in Pt, from the density at the nucleus by a straight line that is fitted to the measured shifts of 12 sites. It misses those by nearly a fifth of their range, so the shift isn't given as a value."]}, "run_times": {"this_property": ["r²SCAN single point with electric field gradients (13 atoms, 1,008 k-points): 39 s on 4 vCPUs (Intel Xeon).", "r²SCAN single point with electric field gradients on a coarser k-mesh as a check (13 atoms, 600 k-points): 41 s on 4 vCPUs (Intel Xeon).", "r²SCAN single point (13 atoms, 600 k-points): 42 s on 4 vCPUs (Intel Xeon).", "Together these used 8.1 vCPU-minutes."]}}